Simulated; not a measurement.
{"formula": "As2Se3", "space_group": "P2_1/c", "property": "pair of antisites", "of": {"defect": "As and Se on each other's sites", "charge": 0}, "method": {"name": "r²SCAN+rVV10 supercell, relaxed in a fixed cell", "program": "dft", "known_error": "It wasn't checked against measurement; in seven tests a larger cell changed it by up to 0.34 eV, and may change it by more where the two atoms aren't neighbours or leave their sites."}, "notes": ["Two nearby atoms of unlike elements, from among As and Se, were exchanged in a supercell of 60 atoms that repeats every 10.0 Å, and all atoms were relaxed in the fixed cell.", "Only the neutral defect was calculated, though in a crystal with a gap a charged one may cost less.", "An element's sites are numbered in the order in which the structure lists them.", "The remaining notes are on the crystal's structure and ground state.", "The gap in r²SCAN+rVV10 is typically 20 to 30% too narrow, by our tests."], "structure": {"cell": {"a": 4.327, "b": 10.001, "c": 12.799, "beta": 109.23}, "sites": [["As", "4e", 0.1074, 0.1756, 0.4892], ["As", "4e", 0.374, 0.1972, 0.7646], ["Se", "4e", 0.1291, 0.6195, 0.5972], ["Se", "4e", 0.3164, 0.0914, 0.3468], ["Se", "4e", 0.4409, 0.7022, 0.3782]], "relaxed_in": "r²SCAN+rVV10", "starting_structure": "a measured one from the Crystallography Open Database"}, "values": {"energy_to_exchange_two_nearby_atoms_eV": 1.44}, "ground_state": {"method": "r²SCAN+rVV10", "program": "dft", "energy_above_hull_meV_per_atom": 0, "magnetic_order": "none"}, "notes_on_the_results": {"notes": ["The cheapest pair is As1–Se1 (2.39 Å), whose exchange takes 1.44 eV.", "The mean distance to the atoms that were nearest to each site goes from 2.43 to 2.66 Å with Se on As1's site (1 As and 2 Se, which end at 2.31 to 3.28 Å) and from 2.41 to 2.41 Å with As on Se1's site (1 Se and 1 As, which end at 2.31 to 2.51 Å). The distances that shorten by 0.4 Å or more, to under 3.6 Å, are 1 As–As from 3.32 to 2.81 Å, 1 As–Se from 3.66 to 3.06 Å, 1 As–Se from 3.78 to 3.28 Å, 1 Se–Se from 3.93 to 3.42 Å and 1 As–Se from 4.13 to 3.59 Å. Besides, 1 As and 1 Se move by 0.6 to 0.8 Å.", "The crystal's gap in r²SCAN+rVV10 is 1.50 eV, and the swap leaves 2.0 empty states in it, about 1.2 eV above the valence band.", "A learned potential (PET-OMat) gave DFT its first guesses, and found no other low minimum by pushing the atoms around this pair, leaving aside any in which it goes back. Also relaxed: As1–Se2 (2.44 Å), 0.02 eV higher; As2–Se2 (2.41 Å), 0.02 eV higher; As2–Se3 (2.44 Å), 0.06 eV higher; As2–Se1 (2.42 Å), 0.08 eV higher; As1–Se3 (2.45 Å), 0.12 eV higher. The relaxation kept any symmetry that the pair has, which may be all that stops its atoms from going back."]}, "run_times": {"this_property": ["The learned potential PET-OMat, relaxations of a supercell with an antisite pair (60 atoms, 6 defect positions): 41 s on 16 vCPUs (Intel Xeon).", "r²SCAN+rVV10 relaxation in a fixed cell, 7 runs (60 atoms, 4 k-points): from 43 s (6 steps) to 76 s (8 steps) on 16 vCPUs (AMD EPYC), summing to 6.8 min.", "r²SCAN+rVV10 single point, 18 runs (60 atoms): from 39 s to 84 s (both of those: 4 k-points, spin-polarised) on 16 vCPUs (AMD EPYC), summing to 15 min.", "r²SCAN+rVV10 single point, 2 runs (20 atoms): 21 s (12 k-points) and 2.8 min (36 k-points) on 4 vCPUs.", "Together these used 6.3 vCPU-hours.", "Its runs, timed or not, include those on the perfect crystal."]}}